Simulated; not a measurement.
{"formula": "Pt2RhTe6", "space_group": "P-31m", "property": "relaxed structure and formation energy", "method": {"name": "r²SCAN+rVV10", "program": "our DFT code", "known_error": "On layered crystals in our tests, it missed measured formation enthalpies by 0.08 eV per atom and volumes by 1.9% on average. Its competing phases and elements may have used any of our builds. Put on one zero, their energies agreed within 0.13 meV per atom in nine of ten, but about one magnetic run in fifty ended in another state."}, "notes": ["A learned potential took the relaxation's first steps, and DFT finished it. No distortion of lower symmetry was looked for, except any that an order of spins or orbitals brings, so the crystal may be unstable against one.", "The values with spin–orbit coupling rest on a further run, with no atom moved. All the others leave it out. In our tests on six compounds, our DFT code and VASP differed by 0.01 eV per atom on average in the coupling's effect on the formation energy.", "The hull is built from a list of measured and predicted phases of these elements, in the same method. Most of those were relaxed by a learned potential and then loosely by DFT, which in a few left the potential's cell as it was.", "In our tests the cohesive energies of 22 transition metals missed by 0.4 eV per atom on average, and a compound carries its elements' errors in proportion.", "The states at the Fermi level are averaged over about 0.1 eV.", "The formation energy is relative to fcc Pt, fcc Rh and trigonal Te.", "Our list of phases has no other structure of this formula, so none was compared."], "structure": {"cell": {"a": 6.955, "c": 5.287}, "sites": [["Pt", "2c", "1/3", "2/3", 0], ["Rh", "1a", 0, 0, 0], ["Te", "6k", 0.3286, 0, 0.2546]], "relaxed_in": "r²SCAN+rVV10", "before_relaxation": {"source": "a guess, made by putting other elements into another crystal's structure, and relaxing or resizing it with learned potentials", "space_group": "P-31m", "cell": {"a": 6.999, "c": 5.541}, "sites": [["Pt", "2c", "1/3", "2/3", 0], ["Rh", "1a", 0, 0, 0], ["Te", "6k", 0.3292, 0, 0.2427]]}}, "values": {"formation_energy_eV_per_atom": -0.46, "energy_above_hull_meV_per_atom": 0, "cohesive_energy_eV_per_atom": 4.14, "band_gap_eV": 0.0, "states_at_fermi_level_per_eV_per_atom": 0.17, "unenhanced_sommerfeld_coefficient_mJ_per_K2_per_mol_of_atoms": 0.41, "density_g_per_cm3": 9.44, "volume_Å3_per_atom": 24.61, "magnetic_order": "none", "formation_energy_with_spin_orbit_eV_per_atom": -0.442, "band_gap_with_spin_orbit_eV": 0.0, "states_at_fermi_level_with_spin_orbit_per_eV_per_atom": 0.19, "dimensions_of_bonding": 2, "is_polar": false, "nearest_neighbours_Å": {"Rh–Te": 2.65, "Pt–Te": 2.7}, "neighbours": {"Pt": "6 Te at 2.70 Å [PtTe₆ octahedron, angles 82 to 97°]", "Rh": "6 Te at 2.65 Å [RhTe₆ octahedron, angles 83 to 97°]", "Te": "1 Rh at 2.65 Å and 2 Pt at 2.70 Å"}, "lowest_mixture_of_other_formulas": [{"formula": "Pt3RhTe8", "space_group": "C2/m", "share_of_atoms": 0.889, "formation_energy_eV_per_atom": -0.454, "structure_is_by_analogy": true}, {"formula": "RhTe2", "space_group": "C2/m", "share_of_atoms": 0.111, "formation_energy_eV_per_atom": -0.479, "structure_is_by_analogy": true}], "energy_above_that_mixture_meV_per_atom": -3}, "notes_on_the_results": {"notes": ["Through its 6 Te, Pt shares edges with 3 Pt and 3 Rh. Through its 6 Te, Rh shares edges with 6 Pt.", "The strongest bonds, judged by their lengths, form layers, and the shortest contact between those is Te–Te at 3.46 Å.", "The RhTe₂ in the mixture lies 24 meV per atom below a measured form, which is in space group Pa-3 (COD 4124648).", "The relaxed crystal is itself among the listed phases, one built by analogy with a form of Ni₂RhTe₆.", "No lower state came from starting with parallel spins."]}, "run_times": {"relaxation_and_ground_state": ["The learned potential PET-MAD, first guess at the structure, which DFT may not use (9 atoms): 9 s on 4 vCPUs (Intel Xeon).", "Our DFT code, r²SCAN+rVV10 single point, 4 runs (9 atoms): from 10 s (175 k-points, light settings) to 15 s (175 k-points, spin-polarised, light settings) on 4 vCPUs (AMD EPYC), summing to 48 s.", "Our DFT code, r²SCAN+rVV10 relaxation, 2 runs (9 atoms): 13 s (162 k-points, 7 steps) and 15 s (490 k-points, 4 steps) on 16 vCPUs (AMD EPYC).", "Our DFT code, r²SCAN+rVV10 single point with band energies (9 atoms, 288 k-points, bands at 157 k-points): 13 s on 16 vCPUs (AMD EPYC).", "Our DFT code, r²SCAN+rVV10 single point with density of states (9 atoms, 96 k-points, 768-point k-mesh for the density of states): 12 s on 16 vCPUs (AMD EPYC).", "Our DFT code, r²SCAN+rVV10+SOC single point with density of states (9 atoms, 96 k-points, 768-point k-mesh for the density of states): 27 s on 16 vCPUs (AMD EPYC).", "Together these used 25 vCPU-minutes."]}}